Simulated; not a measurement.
{"formula": "Zr2V3Ru", "space_group": "P6_3/mmc", "property": "optical response and colour of a metal", "method": {"name": "r²SCAN", "program": "dft", "known_error": "In our tests on 21 metals, its reflectance near 633 nm missed the measured one by 4 percentage points in the median, but by 19 to 28 in copper, TiN and AuAl₂, and in an earlier test by 38 in VN."}, "notes": ["The spectrum is that of independent particles, without local fields or spin–orbit coupling. The free electrons' damping isn't calculated, but taken as 0.1 eV. The transitions between bands are smeared by 0.1 eV, and their lifetimes, which would smooth peaks and dips, are left out.", "A reflectance is a flat surface's at normal incidence, and the colour is that of its mirror reflection in daylight. They and ε are means over polarisations. The film is free-standing and has that mean ε, and the sunlight is AM1.5G. The sphere is far smaller than the wavelength, and a value for a range is a mean over photon energy.", "These are the figures of the magnetic order that is given, and can change much with that order. The plasma energy and colour can be far off if the moments are false.", "The lowest plasmon is taken as the first energy at which ε₁ rises through zero with an ε₂ under 2, or under 5 if that zero is sharp. The strongest peak of energy loss can lie far higher. Over 8 eV ε₁ often grazes zero, so the plasmon can be many eV wide, and another zero could have counted. Its energy hasn't been tested against measurement.", "The remaining notes are on the crystal's structure and ground state.", "A real form can lie above another if it is made at high pressure or temperature. DFT can also misrank two forms, as r²SCAN puts rutile above anatase, and hcp Co above bcc."], "caution": "The crystal's structure or ground state is in some doubt; see the notes after the results.", "values": {"unscreened_plasma_energy_of_free_electrons_eV": 2.84, "least_unscreened_plasma_energy_over_polarisations_eV": 2.74, "polarisation_of_plasmon_and_onset": "none, as they are those of the mean ε", "lowest_plasmon_eV": 9.81, "interband_onset_eV": null, "reflectance_percent": {"450 nm": 57, "550 nm": 60, "633 nm": 62, "650 nm": 64}, "permittivity_at_633_nm": {"ε1": -5.3, "ε2": 28}, "interband_ε2": {"0.5 eV": 70, "0.75 eV": 65, "1 eV": 59, "1.25 eV": 50, "1.5 eV": 48, "2 eV": 27, "3 eV": 21, "5 eV": 11}, "plasmonic_quality_−ε1/ε2_at_633_nm": 0.19, "colour_CIELAB": {"L*": 81, "a*": 1, "b*": 2, "C*": 2}, "sunlight_absorbed_by_an_opaque_piece_percent": 37, "daylight_through_a_10_nm_film_percent": 17, "width_of_hyperbolic_range_eV": 0.0, "absorption_of_a_small_sphere_in_water_um2_per_um3": {"400 to 700 nm": 11, "700 to 1350 nm": 3.0}, "mean_interband_ε2_from_800_to_2500_nm": 58}, "structure": {"cell": {"a": 5.286, "c": 8.177}, "sites": [["Zr", "4f", "1/3", "2/3", 0.0597], ["V", "6h", 0.8314, 0.6628, 0.25], ["Ru", "2a", 0, 0, 0]], "relaxed_in": "r²SCAN", "starting_structure": "a calculated one from the Materials Project"}, "ground_state": {"method": "r²SCAN", "program": "dft", "energy_above_hull_meV_per_atom": 11, "magnetic_order": "antiferromagnetic", "kind_of_order_is_decided_in_this_method": false}, "notes_on_the_results": {"notes": ["The free electrons' plasma energy is 2.84 eV (2.9 across c and 2.7 along c). The mean ε₁ first rises through zero at 0.37 eV, but with an ε₂ of 94 that is too damped to count as a plasmon. The lowest zero that is sharp, or has little loss, is the plasmon at 9.81 eV.", "The mean ε₂ of the transitions between bands is already over 1 at 0.3 eV, the lowest energy that is looked at, so no onset is given. A clear window, in which it stays under 1 just above the plasmon, is looked for only where the plasmon lies under 5 eV.", "The absorption of a small sphere of it in water has no strong, clear peak between 0.5 and 5 eV, but rises to 50 μm² per μm³ by 5 eV. The sphere's plasmon needs ε₁ near −3.5 and a small ε₂.", "From 2.48 eV to 2.66 eV, ε₁ is negative for one polarisation and positive for another, and that is the widest of several such stretches. But to count as hyperbolic it has to be larger in size than ε₂ in both, and no such range is 0.05 eV wide. Within that stretch it comes nearest at 2.56 eV, where ε is 0.68 + 21i across c and −2.4 + 25i along c.", "The remaining notes are on the crystal's structure and ground state.", "The crystal lies 11 meV per atom above another structure of this formula, one built by analogy with a form of Zr₂V₃Fe, in space group R-3m.", "The magnetic order is undecided, since the lowest states are too close to rank with confidence. DFT often gives a metal weak moments that the real one lacks, so this one's may not be real."]}, "run_times": {"this_property": ["r²SCAN single point with independent-particle optics (12 atoms, 600 k-points, 120 empty bands, spin-polarised): 97 min on 16 vCPUs (AMD EPYC)."]}}